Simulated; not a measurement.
{"formula": "Sn2WO5", "space_group": "P2_1/c", "property": "surface energy and band edges", "of": {"face": "(0 1 0)", "termination": "O, with Sn at 0.53 Å beneath it as cut"}, "method": {"name": "r²SCAN+rVV10 on a slab, with HSE06 for the band edges that are marked so", "program": "dft", "known_error": "In our tests on ten faces, ionisation energies were on average 0.4 eV off in HSE06 and 0.8 in r²SCAN, and up to 1.1 and 1.7 too low (MgO), and seven faces' affinities 0.3 and 0.4 eV off on average, and up to 0.9 and 1.2; the surface energy is untested."}, "notes": ["The cut breaks 2.6 Sn–O (2.53 Å) bonds per nm², for the two new faces together.", "The slab is bare and stoichiometric. A learned potential (PET-OMat) chose its cut and starting positions, from which r²SCAN+rVV10 relaxed it, with its middle held. A reconstruction may have been missed.", "The values leave out spin–orbit coupling.", "The remaining notes are on the crystal's structure and ground state.", "The gap in r²SCAN+rVV10 is typically 20 to 30% too narrow, by our tests."], "values": {"surface_energy_J_per_m2": 0.2, "ionisation_energy_eV": 6.2, "electron_affinity_eV": 3.99, "ionisation_energy_hse06_eV": 6.49, "electron_affinity_hse06_eV": 3.63, "gap_at_face_eV": 2.21, "tensile_surface_stress_averaged_over_directions_N_per_m": 0.1, "outer_atoms_move_out_from_slab_middle_A": {"O": 0.02}}, "structure": {"cell": {"a": 7.943, "b": 13.651, "c": 10.61, "beta": 114.41}, "sites": [["Sn", "4e", 0.059, 0.1501, 0.1083], ["Sn", "4e", 0.1931, 0.0982, 0.7984], ["Sn", "4e", 0.2601, 0.6476, 0.041], ["Sn", "4e", 0.4036, 0.6019, 0.7297], ["W", "4e", 0.2243, 0.168, 0.4626], ["W", "4e", 0.4317, 0.6736, 0.3954], ["O", "4e", 0.0161, 0.2157, 0.4862], ["O", "4e", 0.1479, 0.0587, 0.3755], ["O", "4e", 0.1756, 0.2372, 0.2921], ["O", "4e", 0.2212, 0.7193, 0.4167], ["O", "4e", 0.3082, 0.1134, 0.6507], ["O", "4e", 0.3119, 0.1809, 0.0617], ["O", "4e", 0.3516, 0.5633, 0.3046], ["O", "4e", 0.3741, 0.7419, 0.2206], ["O", "4e", 0.4825, 0.119, 0.9201], ["O", "4e", 0.4856, 0.1773, 0.5161]], "relaxed_in": "r²SCAN+rVV10", "starting_structure": "a calculated one from the Materials Project", "slab": {"atoms": 128, "thickness_A": 27.3, "surface_cell": {"a": 7.94, "b": 10.3, "gamma": 69.8}}}, "ground_state": {"method": "r²SCAN+rVV10", "program": "dft", "energy_above_hull_meV_per_atom": 29, "magnetic_order": "none"}, "run_times": {"this_property": ["The learned potential PET-OMat, first guess at the structure, which DFT may not use (64 atoms): 24 s on 4 vCPUs (AMD EPYC).", "The learned potential PET-OMat, screening and relaxations of candidate slabs, 4 runs: from 7.0 min (at most 128 atoms, 1 face) to 20 min (at most 200 atoms, 6 faces) on 16 vCPUs (AMD EPYC), summing to 50 min.", "r²SCAN+rVV10 relaxation in a fixed cell, 6 runs (cell with vacuum): from 38 s (64 atoms, 6 k-points, 6 steps) to 3.0 min (128 atoms, 4 k-points, 10 steps) on 16 vCPUs (AMD EPYC), summing to 12 min.", "r²SCAN+rVV10 single point, 12 runs: from 14 s (64 atoms, 4 k-points, cell with vacuum) to 2.2 min (192 atoms, 4 k-points, cell with vacuum) on 16 vCPUs (AMD EPYC), summing to 9.9 min.", "r²SCAN+rVV10 single point with band energies, 5 runs: from 15 s (64 atoms, 8 k-points, bands at 1 k-point) to 5.3 min (192 atoms, 4 k-points, bands at 14 k-points, cell with vacuum) on 16 vCPUs, summing to 11 min.", "HSE06 single point with band energies (64 atoms, 6 k-points, bands at 4 k-points): 86 s on 32 vCPUs (AMD EPYC).", "HSE06 single point, 3 runs (cell with vacuum): from 69 s (64 atoms, 4 k-points) to 4.2 min (128 atoms, 2 k-points) on 16 vCPUs (AMD EPYC), summing to 8.8 min.", "Together these used 25 vCPU-hours.", "These runs were for 3 cuts of its faces together."]}}